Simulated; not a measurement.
{"formula": "Cu2MgAsSe4", "space_group": "I-42m", "property": "Bader charges", "method": {"name": "r²SCAN, with Bader's analysis of the density", "program": "our DFT code", "known_error": "In our tests on over 100 crystals, our DFT code's and VASP's mean charges of an element differed by 0.01 e in the median, and by about 0.3 e at most, in perchlorates, where our DFT code's match a calculation with all the electrons."}, "notes": ["A Bader charge is not an oxidation state: in a salt it's usually smaller, and in an alloy it also counts how the atoms share the space.", "Our own script averages the atoms' charges, and gives any maximum of the density on a bond between two like atoms of a non-metal or metalloid to those atoms.", "Electrons between the atoms, as in an electride, count as an atom's unless the density has a maximum there."], "values": {"mean_charges_e": {"Cu": 0.45, "Mg": 1.64, "As": 0.58, "Se": -0.78}, "mean_basin_volumes_Å3": {"Cu": 15.3, "Mg": 7.1, "As": 21.5, "Se": 32.1}}, "structure": {"cell": {"a": 5.756, "c": 11.331}, "sites": [["Cu", "4d", 0, 0.5, 0.25], ["Mg", "2a", 0, 0, 0], ["As", "2b", 0, 0, 0.5], ["Se", "8i", 0.2455, 0.2455, 0.3628]], "relaxed_in": "r²SCAN", "starting_structure": "a calculated one from the Alexandria database"}, "ground_state": {"method": "r²SCAN", "program": "our DFT code", "energy_above_hull_meV_per_atom": 86, "magnetic_order": "none"}, "run_times": {"this_property": ["Our DFT code, r²SCAN single point with Bader charges (8 atoms, 432 k-points): 27 s on 4 vCPUs (AMD EPYC)."]}}